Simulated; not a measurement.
{"formula": "Li2ZrCl6", "space_group": "P-31c", "property": "electric field gradients and quadrupole couplings", "method": {"name": "r²SCAN+rVV10", "program": "dft", "known_error": "In our tests on 74 crystals, 83 quadrupole couplings of various elements lay typically 10% from the measured ones, and within 25% four times in five, though small ones can be far off."}, "notes": ["The gradients are for atoms at rest. Vzz is the tensor's principal value of largest size. A coupling is the size of eQVzz/h, for the isotope's tabulated quadrupole moment Q (Stone, IAEA, INDC(NDS)-0833, 2021). A site's number counts its element's sites in the structure's order.", "The remaining notes are on the crystal's structure and ground state.", "The gap of a halide in r²SCAN+rVV10 is typically 25 to 35% too narrow, by our tests."], "values": {"sites": {"Li1": {"Vzz_1e21_V_per_m2": -0.009, "asymmetry": 0.0, "isotope": "7Li", "quadrupole_coupling_size_MHz": 0.0089, "highest_NQR_line_MHz": 0.0045}, "Li2": {"Vzz_1e21_V_per_m2": -0.009, "asymmetry": 0.0, "isotope": "7Li", "quadrupole_coupling_size_MHz": 0.0087, "highest_NQR_line_MHz": 0.0044}, "Zr": {"Vzz_1e21_V_per_m2": 1.34, "asymmetry": 0.0, "isotope": "91Zr", "quadrupole_coupling_size_MHz": 5.69, "highest_NQR_line_MHz": 1.71}, "Cl": {"Vzz_1e21_V_per_m2": 4.13, "asymmetry": 0.12, "Vzz_axis": "towards a neighbouring Zr", "isotope": "35Cl", "quadrupole_coupling_size_MHz": 8.16, "highest_NQR_line_MHz": 4.09}}}, "structure": {"cell": {"a": 6.308, "c": 11.664}, "sites": [["Li", "2a", 0, 0, 0.25], ["Li", "2c", "1/3", "2/3", 0.25], ["Zr", "2d", "2/3", "1/3", 0.25], ["Cl", "12i", 0.0094, 0.3423, 0.6304]], "relaxed_in": "r²SCAN+rVV10", "starting_structure": "a guess, made by putting other elements into another crystal's structure, and relaxing or resizing it with learned potentials"}, "ground_state": {"method": "r²SCAN+rVV10", "program": "dft", "energy_above_hull_meV_per_atom": 0, "magnetic_order": "none"}, "notes_on_the_results": {"notes": ["Among the atoms of Cl, Vzz lies along 3 different directions.", "By Löwdin's projections, Cl's p orbital along the axis of Vzz holds 1.76 electrons, and the two across it 1.87 each on average. These counts move charge from anions to cations, so they compare only between sites with like neighbours, and to about 0.03 electron. In our tests an imbalance of under 0.2 electron followed the gradient poorly.", "The remaining notes are on the crystal's structure and ground state.", "An estimate puts this formula's other structure higher. It rests on a stored DFT result in the DFT code's r²SCAN, shifted by a fit to the scale of the DFT code's r²SCAN+rVV10. Only the shift depends on a structure that a learned potential relaxed."]}, "run_times": {"this_property": ["r²SCAN+rVV10 single point with electric field gradients (18 atoms, 144 k-points): 4 s on 16 vCPUs (AMD EPYC).", "r²SCAN+rVV10 single point (18 atoms, 144 k-points): 24 s on 16 vCPUs (Intel Xeon).", "Together these used 7.5 vCPU-minutes."]}}